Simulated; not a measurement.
{"formula": "Li2YScAg2In2", "space_group": "P-4m2", "property": "Bader charges", "method": {"name": "r²SCAN, with Bader's analysis of the density", "program": "our DFT code", "known_error": "In our tests on over 100 crystals, our DFT code's and VASP's mean charges of an element differed by 0.01 e in the median, and by about 0.3 e at most, in perchlorates, where our DFT code's match a calculation with all the electrons."}, "notes": ["Sites are numbered by element in the order of the structure's list, and are given only where an element's atoms differ by 0.05 e or more.", "A Bader charge is not an oxidation state: in a salt it's usually smaller, and in an alloy it also counts how the atoms share the space.", "Our own script averages the atoms' charges, and gives any maximum of the density on a bond between two like atoms of a non-metal or metalloid to those atoms.", "Electrons between the atoms, as in an electride, count as an atom's unless the density has a maximum there."], "caution": "The crystal's structure or ground state is in some doubt; see the notes after the results.", "structure": {"cell": {"a": 4.778, "c": 6.771}, "sites": [["Li", "2g", 0, 0.5, 0.2631], ["Y", "1a", 0, 0, 0], ["Sc", "1c", 0.5, 0.5, 0.5], ["Ag", "2g", 0, 0.5, 0.7382], ["In", "1b", 0.5, 0.5, 0], ["In", "1d", 0, 0, 0.5]], "relaxed_in": "r²SCAN", "starting_structure": "a calculated one from the Open Quantum Materials Database"}, "values": {"mean_charges_e": {"Li": 0.84, "Y": 1.52, "Sc": 1.43, "Ag": -1.38, "In": -0.93}, "charges_of_unlike_sites_e": {"In1": -0.99, "In2": -0.87}, "mean_basin_volumes_Å3": {"Li": 3.7, "Y": 17.3, "Sc": 13.6, "Ag": 27.5, "In": 30.6}}, "ground_state": {"method": "r²SCAN", "program": "our DFT code", "energy_above_hull_meV_per_atom": 6, "magnetic_order": "none"}, "notes_on_the_results": {"notes": ["The remaining notes are on the crystal's structure and ground state.", "The ground state's bands, in r²SCAN, touch or overlap only slightly, and that functional can close a real gap."]}, "run_times": {"this_property": ["Our DFT code, r²SCAN single point with Bader charges (8 atoms, 576 k-points): 17 s on 4 vCPUs (AMD EPYC)."]}}